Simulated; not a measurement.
{"formula": "HfRuRhGe", "space_group": "I-4m2", "property": "optical response and colour of a metal", "method": {"name": "r²SCAN", "program": "dft", "known_error": "In our tests on 21 metals, its reflectance near 633 nm missed the measured one by 4 percentage points in the median, but by 19 to 28 in copper, TiN and AuAl₂, and in an earlier test by 38 in VN."}, "notes": ["The spectrum is that of independent particles, without local fields or spin–orbit coupling. The free electrons' damping isn't calculated, but taken as 0.1 eV. The transitions between bands are smeared by 0.1 eV, and their lifetimes, which would smooth peaks and dips, are left out.", "A reflectance is a flat surface's at normal incidence, and the colour is that of its mirror reflection in daylight. They and ε are means over polarisations. The film is free-standing and has that mean ε, and the sunlight is AM1.5G. The sphere is far smaller than the wavelength, and a value for a range is a mean over photon energy. The dip is the lowest clear local minimum from 390 to 750 nm, and its place is only rough.", "The lowest plasmon is taken as the first energy at which ε₁ rises through zero with an ε₂ under 2, or under 5 if that zero is sharp. The strongest peak of energy loss can lie far higher. Over 8 eV ε₁ often grazes zero, so the plasmon can be many eV wide, and another zero could have counted. Its energy hasn't been tested against measurement."], "caution": "Some of these results are doubtful; see the notes after them.", "structure": {"cell": {"a": 4.202, "c": 6.897}, "sites": [["Hf", "2a", 0, 0, 0], ["Ru", "2c", 0, 0.5, 0.25], ["Rh", "2d", 0, 0.5, 0.75], ["Ge", "2b", 0, 0, 0.5]], "relaxed_in": "r²SCAN", "starting_structure": "a calculated one from the Alexandria database"}, "values": {"unscreened_plasma_energy_of_free_electrons_eV": 4.74, "least_unscreened_plasma_energy_over_polarisations_eV": 1.87, "polarisation_of_plasmon_and_onset": "along c", "lowest_plasmon_eV": 18.89, "interband_onset_eV": null, "reflectance_percent": {"450 nm": 50, "550 nm": 47, "633 nm": 46, "650 nm": 45}, "permittivity_at_633_nm": {"ε1": 17, "ε2": 17}, "dip_in_reflectance": {"wavelength_nm": 700, "reflectance_percent": 44}, "interband_ε2": {"0.5 eV": 4.2, "0.75 eV": 3.5, "1 eV": 5.4, "1.25 eV": 11, "1.5 eV": 13, "2 eV": 18, "3 eV": 23, "5 eV": 17}, "colour_CIELAB": {"L*": 75, "a*": 0, "b*": -3, "C*": 3}, "sunlight_absorbed_by_an_opaque_piece_percent": 47, "daylight_through_a_10_nm_film_percent": 21, "width_of_hyperbolic_range_eV": 1.08, "absorption_of_a_small_sphere_in_water_um2_per_um3": {"400 to 700 nm": 8.4, "700 to 1350 nm": 4.7}, "mean_interband_ε2_from_800_to_2500_nm": 7.3}, "ground_state": {"method": "r²SCAN", "program": "dft", "energy_above_hull_meV_per_atom": 91, "magnetic_order": "none"}, "notes_on_the_results": {"notes": ["The free electrons' plasma energy is 4.74 eV (1.9 across c and 7.8 along c). The plasmon is given for light polarised along c, where the crystal conducts best. That polarisation's ε₁ first rises through zero at 1.67 eV, but with an ε₂ of 6.7 that is too damped to count as a plasmon. The lowest zero that is sharp, or has little loss, is the plasmon at 18.89 eV.", "Up to 8 eV, the mean ε₂ of the transitions between bands has a local peak of 25 at 2.9 eV. For light polarised along c, the ε₂ of the transitions between bands is already over 1 at 0.3 eV, the lowest energy that is looked at, so no onset is given. A clear window, in which it stays under 1 just above the plasmon, is looked for only where the plasmon lies under 5 eV.", "At 633 nm, by axis, ε is 21 + 21i across c and 7.6 + 9.8i along c. Depending on the polarisation, it reflects 51% across c and 36% along c, a contrast of 15 points.", "Between 0.5 and 5 eV, a small sphere of it in water absorbs with its most prominent peak at 1.57 eV, where its cross-section for each volume is 11 μm² per μm³ and ε is −3.4 + 6.0i for the polarisation that absorbs most. By 5 eV that cross-section has risen further, to 29. The sphere's plasmon needs ε₁ near −3.5 and a small ε₂.", "From 0.43 eV to 1.51 eV the crystal is hyperbolic: ε₁ is negative for one polarisation and positive for another, and in both larger in size than ε₂. The loss matters least at 0.80 eV, where ε is 24 + 5.2i across c and −76 + 14i along c. Its lower end is set by the positive ε₁, and just beyond it ε is 7.3 + 8.5i across c. Its upper end is set by the negative ε₁, and just beyond it ε is −5.5 + 5.8i along c.", "Its free electrons move almost only along one direction. Such a metal often opens a gap by a Peierls distortion, which needs a larger cell or less symmetry than the relaxation allows."]}, "run_times": {"this_property": ["r²SCAN single point with independent-particle optics (4 atoms, 10×10×10 k-mesh, 72 bands, k·p interpolation between the k-points): 52 s on 4 vCPUs (AMD EPYC)."]}}